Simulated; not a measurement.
{"formula": "ZnV4S8", "space_group": "F-43m", "property": "magnetocrystalline anisotropy and orbital moments", "method": {"name": "r²SCAN with spin–orbit coupling, by second variation with a local stand-in for r²SCAN's exchange–correlation kernel in the spins' response", "program": "dft", "known_error": "Our tests hardly cover such a crystal, and so don't give its error."}, "notes": ["The crystal and its order are cubic, so to second order in the coupling no direction is favoured. The fourth-order constant that is left isn't calculated.", "Orbital moments are means over a site's atoms, within atomic spheres, in second variation, and positive where parallel to the atom's spin.", "The finest k-mesh has 64 points, with 132 empty bands and a smearing of 0.05 eV.", "An element's sites are numbered as they come in the structure.", "The remaining notes are on the crystal's structure and ground state.", "r²SCAN can choose the wrong magnetic order, or give one to a crystal that really has none."], "caution": "Some of these results are doubtful; see the notes after them.", "values": {"anisotropy_constant_MJ_per_m3": null, "spin_magnetisation_T": 0.3, "orbital_moments_μB": {"spins along a": {"V": -0.016}}}, "structure": {"cell": {"a": 9.764}, "sites": [["Zn", "4a", 0, 0, 0], ["V", "16e", 0.3889, 0.3889, 0.3889], ["S", "16e", 0.1358, 0.1358, 0.1358], ["S", "16e", 0.6258, 0.6258, 0.6258]], "relaxed_in": "r²SCAN", "starting_structure": "a calculated one from the Alexandria database"}, "ground_state": {"method": "r²SCAN", "program": "dft", "energy_above_hull_meV_per_atom": 0, "magnetic_order": "ferromagnetic"}, "notes_on_the_results": {"notes": ["These values may be far off, even in sign, since it is an insulator whose V has 1 of one spin's d orbitals, and none of the other's, over 80% full.", "Spin–orbit coupling is added to the collinear state by second variation. In r²SCAN the spin moments within atomic spheres are V 1.38, S1 −0.06, S2 −0.10 μB. Without spin–orbit coupling, and on a rough k-mesh, the gap is about 0.6 eV.", "The remaining notes are on the crystal's structure and ground state.", "Without a U, the gap in r²SCAN of a compound with moments on an open d shell can be several times too narrow."]}, "run_times": {"this_property": ["r²SCAN single point with force-theorem magnetic anisotropy (13 atoms, 4×4×4 k-mesh, spin-polarised): 55 s on 4 vCPUs (AMD EPYC)."]}}